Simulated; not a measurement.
{"material": "amorphous SiO₂/largely crystalline HfO₂ with an oxide layer of 75% Ba and 25% Mg", "family": "dipole layers between amorphous silica and largely crystalline hafnia", "design": {"dopant": "Ba", "codopant": "Mg", "share": 25}, "added_cations_1e14_per_cm2": {"Ba": 5.44, "Mg": 1.81}, "method": "Learned potentials made this structure. NEP89 quenched the two films, and PET-MAD relaxed them, and then, with every mass set to 25 u, melted the middle of the stack at 5000 K, held it at 3200 K for 4.5 ps, cooled it to 1400 K in 9 ps and then to 100 K, and relaxed it. r²SCAN at 500 eV (PAW, Γ point, dipole correction) then relaxed it for up to 12 steps, towards 0.12 eV/Å. Atoms tagged 0 stayed where the potentials put them, and those tagged 2 moved as one body. The undoped stacks' and crystalline oxides' values were calculated beforehand in the DFT code, with the same PAW files. A threshold shift is the vacuum step of a blank, which is the same stack with a layer of HfO₂, less this stack's.", "check_against_measurements": "This method missed its check: for six elements, differences between mean shifts were 0.32 V off, where 0.25 was allowed and predicting no change gives 0.44. That supports a large change's direction, and not its size. The other quantities are unchecked. No measured shift was compared for Ba.", "limits": "There is no silicon channel, gate metal or fixed charge, and the layer was put at the interface by hand. The potentials have no explicit long-range electrostatics. PET-MAD's energies favour large dipoles more than r²SCAN's do, so it probably exaggerates differences between layers. The slab's free faces can set its gap. The melt's height is fixed by an assumed volume for each oxide, which the added thickness mostly repeats.", "note": "This is one small glass. Its step scatters from glass to glass by 0.6 to 1.2 V, depending on the layer, so only the mean of many is a prediction. A state's shares are as the DFT code divides it among the atoms, and another division would give other shares.", "zero_of_the_shifts": "The blank only adds HfO₂ to HfO₂, which should shift nothing, yet its vacuum step lies 0.26 ± 0.05 V from that of the stack with no layer, for an unknown cause. So the zero of these shifts is unsure by about that much, and those from the blank were mostly more negative than the measured ones.", "threshold_shift_of_all_cells_V": {"mean": -1.314, "standard_error": 0.082, "cells": 126, "mean_from_the_stack_with_no_layer": -1.048}, "r2SCAN": {"vacuum_step_hafnia_less_silica_eV": -0.864, "slab_gap_eV": 4.22, "highest_filled_state_shares": {"O": 0.93, "Si": 0.0, "Hf": 0.03, "Ba": 0.03, "Mg": 0.0}, "lowest_empty_state_shares": {"O": 0.64, "Si": 0.2, "Hf": 0.06, "Ba": 0.08, "Mg": 0.02}, "threshold_shift_V": -0.961, "largest_force_left_eV_per_angstrom": 1.588, "dopants": {"Ba": {"effective_coordination_number": 5.66, "oxygen_bond_angstrom": 2.699, "share_of_its_oxygens_on_Si": 0.41, "share_of_its_oxygens_on_Hf": 0.63}, "Mg": {"effective_coordination_number": 4.05, "oxygen_bond_angstrom": 2.013, "share_of_its_oxygens_on_Si": 0.56, "share_of_its_oxygens_on_Hf": 0.44}}, "Si_O_Si_bridges": 45, "oxygens_on_one_Si": 7, "O_O_bonds": 0}, "structure_from_the_learned_potentials": {"cell_angstrom": [10.5, 10.5, 29.0], "elements": "O Si O O O O O O Si Si O O O Si O O O Si O O Si O O O Si Si O Si Si Si Si O O O O O O Si Si O Si O Si O O O O O Si Si O O O Si O O O Si O O Si O Si O O Si Si O O O O O Hf O O O Hf O O O O O O O O O Hf O Hf O O O O O O O Hf O O O O O Hf O Hf O O O Hf O Hf Hf Hf O O O Hf O Hf Hf O O O Hf Hf O Hf O Hf O O Hf O O O Hf O Hf Hf Hf O Hf O O Ba Mg Ba O Ba O O Ba O O O Ba O O Ba Mg", "tags": "1100001100011111010100011011000110001000100101011100010010010101011010002121112222112222121221221112211112122222121211112112212221221111121221111111111111111111", "positions_angstrom": [[9.034, 5.458, 13.871], [0.779, 1.182, 9.246], [7.84, 9.416, 5.629], [8.157, 5.403, 7.419], [1.144, 0.239, 5.876], [3.814, 4.537, 5.617], [6.525, 8.97, 10.372], [6.298, 1.013, 9.862], [5.002, 1.686, 6.152], [2.759, 5.348, 6.579], [5.724, 2.92, 5.406], [3.678, 10.309, 12.224], [4.116, 9.91, 9.631], [2.981, 9.95, 10.808], [6.302, 5.301, 13.581], [0.647, 3.141, 14.934], [7.448, 3.324, 8.927], [9.664, 5.732, 12.311], [1.737, 1.59, 7.998], [10.219, 8.068, 15.115], [8.158, 5.497, 5.791], [0.932, 2.723, 5.678], [3.029, 6.828, 5.998], [9.762, 4.851, 9.638], [0.493, 8.378, 11.473], [9.995, 9.21, 8.682], [10.024, 8.6, 10.182], [0.502, 4.022, 10.448], [6.322, 9.556, 6.195], [4.019, 7.942, 6.614], [8.679, 4.283, 8.469], [4.746, 5.644, 10.079], [0.3, 6.834, 12.019], [1.177, 5.092, 6.478], [6.14, 9.698, 7.813], [0.122, 8.522, 5.633], [2.07, 8.569, 11.105], [4.744, 5.787, 8.476], [5.435, 4.437, 5.86], [9.903, 0.354, 8.731], [4.62, 5.661, 13.566], [5.652, 0.36, 5.535], [0.051, 3.935, 6.256], [4.064, 4.559, 12.337], [9.838, 3.474, 7.651], [4.775, 3.157, 10.024], [8.956, 8.503, 7.669], [1.751, 0.446, 10.321], [0.326, 9.314, 14.327], [6.001, 2.424, 9.124], [4.578, 7.365, 8.05], [5.369, 8.294, 5.782], [9.338, 4.465, 5.302], [7.597, 6.307, 13.454], [8.583, 6.984, 5.391], [2.973, 9.179, 6.523], [0.267, 2.486, 10.061], [1.333, 9.26, 6.48], [5.412, 1.902, 7.697], [4.353, 7.212, 13.317], [9.041, 8.372, 6.047], [7.403, 7.657, 14.213], [1.845, 1.586, 6.378], [8.17, 6.279, 11.871], [5.596, 4.886, 7.423], [3.872, 4.388, 10.705], [5.782, 9.946, 9.404], [3.397, 1.702, 5.969], [10.394, 4.312, 11.958], [3.217, 5.222, 8.162], [0.969, 8.95, 8.037], [6.674, 5.241, 5.162], [6.481, 7.649, 23.412], [1.758, 1.492, 16.946], [10.437, 5.91, 23.785], [4.192, 1.045, 17.921], [5.656, 0.818, 16.093], [9.256, 2.436, 20.13], [2.379, 9.406, 23.833], [5.184, 9.398, 23.782], [2.698, 4.151, 22.009], [10.478, 4.162, 21.822], [4.71, 9.442, 19.944], [6.764, 0.74, 17.928], [2.38, 5.901, 23.826], [7.954, 0.652, 22.021], [6.48, 0.649, 23.409], [7.626, 9.403, 23.838], [0.161, 4.12, 19.73], [10.485, 0.653, 21.825], [4.122, 7.214, 18.067], [10.43, 2.414, 23.776], [2.704, 0.651, 22.017], [6.682, 4.372, 17.874], [5.235, 7.643, 21.824], [7.956, 7.656, 22.028], [10.435, 1.767, 16.095], [8.572, 2.626, 16.29], [6.84, 7.617, 18.309], [5.227, 4.148, 21.816], [2.374, 2.405, 23.827], [4.041, 4.15, 18.086], [5.371, 0.827, 19.54], [9.307, 9.374, 20.185], [2.712, 2.489, 18.381], [10.486, 7.667, 21.833], [2.182, 4.267, 10.512], [7.95, 4.157, 22.015], [3.818, 5.9, 22.299], [7.621, 2.403, 23.827], [9.068, 5.906, 22.312], [1.23, 4.155, 23.405], [2.713, 5.852, 18.621], [5.233, 0.645, 21.821], [1.285, 5.903, 20.06], [5.183, 5.894, 23.777], [5.341, 7.523, 19.589], [9.618, 1.004, 17.979], [0.161, 7.66, 19.533], [7.967, 5.935, 18.674], [5.179, 2.401, 23.774], [10.137, 0.197, 14.94], [1.454, 7.176, 17.871], [1.236, 7.656, 23.415], [1.231, 0.655, 23.41], [4.034, 5.825, 20.204], [3.82, 9.402, 22.304], [7.626, 5.899, 23.836], [9.064, 2.406, 22.302], [6.607, 2.502, 19.766], [10.436, 9.414, 23.796], [3.814, 2.402, 22.298], [4.052, 2.406, 20.118], [5.267, 2.618, 15.458], [6.545, 5.803, 20.1], [8.118, 2.476, 18.297], [9.278, 4.264, 18.252], [6.476, 4.15, 23.404], [10.497, 0.477, 19.728], [9.072, 9.406, 22.316], [2.704, 7.654, 22.02], [5.436, 4.156, 19.688], [1.518, 4.208, 18.081], [9.28, 5.905, 20.227], [2.716, 9.306, 17.11], [3.545, 8.994, 13.731], [8.262, 9.055, 16.506], [1.206, 9.477, 19.299], [0.223, 5.695, 15.99], [9.408, 7.21, 18.007], [1.284, 2.24, 19.745], [2.923, 2.462, 14.041], [7.114, 0.518, 14.84], [10.482, 9.317, 12.695], [1.903, 9.422, 14.549], [7.717, 2.808, 14.006], [4.048, 5.042, 14.941], [4.52, 10.007, 15.206], [6.489, 9.483, 12.713], [5.148, 4.312, 16.432]]}, "structure_after_r2SCAN": {"cell_angstrom": [10.5, 10.5, 29.0], "elements": "O Si O O O O O O Si Si O O O Si O O O Si O O Si O O O Si Si O Si Si Si Si O O O O O O Si Si O Si O Si O O O O O Si Si O O O Si O O O Si O O Si O Si O O Si Si O O O O O Hf O O O Hf O O O O O O O O O Hf O Hf O O O O O O O Hf O O O O O Hf O Hf O O O Hf O Hf Hf Hf O O O Hf O Hf Hf O O O Hf Hf O Hf O Hf O O Hf O O O Hf O Hf Hf Hf O Hf O O Ba Mg Ba O Ba O O Ba O O O Ba O O Ba Mg", "tags": "1100001100011111010100011011000110001000100101011100010010010101011010002121112222112222121221221112211112122222121211112112212221221111121221111111111111111111", "positions_angstrom": [[9.261, 4.669, 14.026], [0.781, 1.176, 9.247], [7.84, 9.416, 5.629], [8.157, 5.403, 7.419], [1.144, 0.239, 5.876], [3.814, 4.537, 5.617], [6.366, 8.912, 10.368], [6.39, 0.977, 9.82], [5.002, 1.686, 6.152], [2.759, 5.348, 6.579], [5.724, 2.92, 5.406], [3.538, 9.856, 12.007], [4.108, 10.028, 9.422], [2.946, 9.741, 10.525], [6.578, 4.516, 13.681], [1.086, 1.77, 14.043], [7.448, 3.324, 8.927], [10.053, 5.674, 12.638], [1.737, 1.59, 7.998], [10.663, 6.696, 13.965], [8.158, 5.497, 5.791], [0.932, 2.723, 5.678], [3.029, 6.828, 5.998], [9.74, 4.741, 9.706], [0.726, 8.008, 11.046], [9.995, 9.21, 8.682], [9.95, 8.552, 10.143], [0.551, 4.013, 10.516], [6.322, 9.556, 6.195], [4.019, 7.942, 6.614], [8.679, 4.283, 8.469], [4.775, 5.55, 10.069], [0.5, 6.461, 11.392], [1.177, 5.092, 6.478], [6.14, 9.698, 7.813], [0.122, 8.522, 5.633], [2.186, 8.275, 10.402], [4.744, 5.787, 8.476], [5.435, 4.437, 5.86], [9.903, 0.354, 8.731], [4.948, 5.08, 13.495], [5.652, 0.36, 5.535], [0.051, 3.935, 6.256], [4.222, 4.164, 12.262], [9.838, 3.474, 7.651], [4.799, 3.048, 9.954], [8.956, 8.503, 7.669], [1.704, 0.302, 10.259], [1.033, 8.096, 13.857], [6.048, 2.383, 9.097], [4.578, 7.365, 8.05], [5.369, 8.294, 5.782], [9.338, 4.465, 5.302], [7.86, 5.536, 13.811], [8.583, 6.984, 5.391], [2.973, 9.179, 6.523], [0.313, 2.445, 10.139], [1.333, 9.26, 6.48], [5.412, 1.902, 7.697], [5.012, 6.607, 13.073], [9.041, 8.372, 6.047], [7.613, 6.75, 14.766], [1.845, 1.586, 6.378], [8.451, 6.062, 12.313], [5.596, 4.886, 7.423], [3.913, 4.253, 10.652], [5.765, 9.971, 9.383], [3.397, 1.702, 5.969], [10.616, 4.201, 12.098], [3.217, 5.222, 8.162], [0.969, 8.95, 8.037], [6.674, 5.241, 5.162], [7.416, 6.628, 22.795], [2.676, 0.683, 16.151], [11.372, 4.89, 23.169], [5.047, 0.028, 17.287], [6.455, 0.084, 15.439], [10.2, 1.424, 19.535], [3.314, 8.386, 23.216], [6.119, 8.377, 23.165], [3.632, 3.13, 21.392], [11.413, 3.141, 21.205], [5.57, 8.438, 19.339], [7.598, -0.222, 17.298], [3.315, 4.88, 23.21], [8.888, -0.369, 21.404], [7.414, -0.371, 22.792], [8.56, 8.382, 23.222], [1.081, 3.115, 19.113], [11.419, -0.368, 21.208], [5.105, 6.185, 17.453], [11.364, 1.393, 23.159], [3.638, -0.369, 21.401], [7.584, 3.41, 17.289], [6.169, 6.622, 21.207], [8.891, 6.635, 21.411], [11.269, 0.586, 15.539], [9.461, 1.542, 15.768], [7.84, 6.709, 17.951], [6.162, 3.127, 21.199], [3.308, 1.385, 23.211], [4.949, 3.156, 17.494], [6.237, -0.172, 18.918], [10.269, 8.334, 19.554], [3.635, 1.518, 17.704], [11.421, 6.647, 21.216], [2.252, 4.195, 10.462], [8.885, 3.137, 21.399], [4.753, 4.88, 21.682], [8.556, 1.382, 23.21], [10.003, 4.885, 21.695], [2.165, 3.134, 22.788], [3.654, 4.855, 17.982], [6.168, -0.376, 21.204], [2.222, 4.915, 19.42], [6.118, 4.873, 23.161], [6.249, 6.517, 19.039], [10.492, -0.059, 17.439], [1.089, 6.645, 18.887], [8.867, 4.933, 18.082], [6.113, 1.38, 23.158], [11.053, -1.326, 14.943], [2.388, 6.176, 17.219], [2.17, 6.635, 22.799], [2.165, -0.366, 22.793], [4.948, 4.809, 19.59], [4.754, 8.381, 21.687], [8.56, 4.878, 23.22], [9.998, 1.386, 21.685], [7.506, 1.484, 19.177], [11.37, 8.393, 23.18], [4.749, 1.381, 21.681], [4.948, 1.396, 19.486], [5.979, 1.866, 14.883], [7.472, 4.773, 19.525], [9.024, 1.466, 17.73], [10.188, 3.245, 17.667], [7.41, 3.13, 22.787], [11.45, -0.544, 19.138], [10.007, 8.386, 21.699], [3.639, 6.633, 21.404], [6.354, 3.15, 19.077], [2.418, 3.235, 17.455], [10.215, 4.907, 19.601], [3.754, 8.231, 16.501], [4.137, 8.355, 13.139], [9.039, 8.191, 16.324], [2.137, 8.474, 18.602], [1.176, 4.595, 15.492], [10.353, 6.16, 17.337], [2.21, 1.215, 19.054], [3.702, 1.53, 13.517], [7.958, -0.271, 14.262], [11.08, 8.802, 12.463], [2.549, 7.711, 14.073], [8.999, 2.045, 13.35], [4.305, 4.488, 14.859], [5.168, 9.479, 14.435], [7.487, 8.511, 12.453], [5.945, 3.577, 15.789]]}, "run_times": ["melt and quench of 2 cells with the learned potential PET-MAD, 64 runs (160 atoms): 1,938 to 5,224 s each on 4 vCPUs (AMD EPYC, Intel Xeon).", "r²SCAN relaxation, 127 runs (160 atoms): 118 to 1,087 s each on 16 vCPUs (AMD EPYC, Intel Xeon).", "HSE06 single point, 4 runs (160 atoms): 480 to 941 s each on 16 vCPUs (AMD EPYC, Intel Xeon)."]}